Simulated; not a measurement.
{"formula": "LaY2Pd2", "space_group": "P4/mbm", "property": "electric field gradients and quadrupole couplings", "method": {"name": "r²SCAN", "program": "our DFT code", "known_error": "In our tests on 74 crystals, 83 quadrupole couplings of various elements lay typically 10% from the measured ones, and within 25% four times in five, though small ones can be far off."}, "notes": ["The gradients are for atoms at rest. Vzz is the tensor's principal value of largest size. A coupling is the size of eQVzz/h, for the isotope's tabulated quadrupole moment Q (Stone, IAEA, INDC(NDS)-0833, 2021).", "The gradient at Pd is what is left of large parts that cancel. In our repeats of gradients over 0.3 × 10²¹ V/m² that passed our other checks, our DFT code's and VASP's sizes differed by over a quarter at 3 of 36 sites of Pd and 12 of 55 of Pt."], "caution": "Some of these results are doubtful; see the notes after them.", "values": {"sites": {"La": {"Vzz_1e21_V_per_m2": 5.21, "asymmetry": 0.0, "Vzz_axis": "along c", "isotope": "139La", "quadrupole_coupling_size_MHz": 26.0, "highest_NQR_line_MHz": 5.56}, "Y": {"Vzz_1e21_V_per_m2": 7.72, "asymmetry": 0.27}, "Pd": {"Vzz_1e21_V_per_m2": -6.85, "asymmetry": 0.86, "isotope": "105Pd", "quadrupole_coupling_size_MHz": 109, "highest_NQR_line_MHz": 29.6}}}, "structure": {"cell": {"a": 7.884, "c": 4.02}, "sites": [["La", "2a", 0, 0, 0], ["Y", "4h", 0.1598, 0.6598, 0.5], ["Pd", "4g", 0.3703, 0.8703, 0]], "relaxed_in": "r²SCAN", "starting_structure": "a calculated one from the Alexandria database"}, "ground_state": {"method": "r²SCAN", "program": "our DFT code", "energy_above_hull_meV_per_atom": 82, "magnetic_order": "none"}, "notes_on_the_results": {"notes": ["At Y and Pd, a coarser mesh of k-points may change the gradient by up to a quarter, or by 0.04 × 10²¹ V/m² where it is small.", "Where the asymmetry is near 1, Vzz's sign and axis say little."]}, "run_times": {"this_property": ["Our DFT code, r²SCAN single point with electric field gradients (10 atoms, 1,620 k-points): 19 s on 16 vCPUs (AMD EPYC).", "Our DFT code, r²SCAN single point with electric field gradients (10 atoms, 704 k-points): 33 s on 4 vCPUs (AMD EPYC).", "Together these used 7.3 vCPU-minutes."]}}